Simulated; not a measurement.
{"fragment": "CNH", "formula": "CHN", "face": "RuAl(100)", "about": "Part of a network of reactions for the thermal atomic layer deposition of RuAl on itself. The slab was cut from the crystal at rev-vdW-DF2's lattice (a = 2.993 Å), and is 8.8 Å thick, with its lowest 57% of atoms held and Al outermost. In rev-vdW-DF2 it had the lowest surface energy of 8 endings of 5 low-index faces that aren't polar, each in its smallest cell, at chemical potentials midway between those of the film's equilibria with its two neighbouring solids. In rev-vdW-DF2's tests of this slab with Cl, CO and an adatom, a finer k-mesh than the energies' moved an energy of adsorption by up to 0.02 eV (0.9%), a wider cell (where the site was the same) by 0.02 eV (0.9%), and more held layers by 0.02 eV (1.2%), where the percentages are of those energies' mean size.", "method": "Plane-wave PAW DFT. rev-vdW-DF2 made the structures and vibrations, from starts that learned potentials proposed, and r²SCAN+rVV10, optB88-vdW and RPBE are single points on those structures. optB88-vdW is close kin to rev-vdW-DF2, so their agreement shows little, and RPBE has no dispersion, so it binds large fragments too weakly. A star marks what is adsorbed. Each fragment is alone in its cell on a clean face, where a film that grows is crowded and rough. Energies are electronic, with no zero-point energy unless they say so. The slab is Al48Ru36, with its lowest 48 atoms held, in a cell of 1.07 nm² by 25 Å, with a dipole correction. Its k-mesh is 2×2 shifted for structures and 3×3 for energies, which are extrapolated from a Gaussian smearing of 0.2 eV. Each energy had a search for lower electronic states. rev-vdW-DF2's also tested for a magnet, and the other methods have spin only where it found one. Free molecules and solids were relaxed in rev-vdW-DF2 too, in cells and meshes of their own, and each method has one cutoff for them and the slab. Atoms count as bonded within 1.22 times the sum of their covalent radii plus 0.1 Å, and hollows of different stacking aren't told apart. Wavenumbers are with the slab held still, so by the reduced mass the stretch of a bond to one of its atoms is too low, by up to about half where that atom is much the lighter.", "search": "The learned potential PET-MAD relaxed 40 starts, which were made by docking it at random sites. It then tried 16 changes to the lowest. Another learned potential relaxed 96 more starts. DFT relaxed 2 of the proposed structures.", "known_errors": ["Against 9 binding energies of H, O and small molecules on Ru, Rh and Ir, derived from measurements, the mean absolute error was 0.33 eV (29% of the mean size) in rev-vdW-DF2, 0.49 (43%) in r²SCAN+rVV10, 0.33 (29%) in optB88-vdW and 0.29 (25%) in RPBE. In rev-vdW-DF2, all of them were too strong. RPBE's error is mostly that of NH₃ and two alkanes, which it binds too weakly or not at all. In rev-vdW-DF2, 7 differences between them of over 0.2 eV (0.61 on average) were 25% off, and 100% had the right sign. So rev-vdW-DF2 missed our pass mark (0.2 eV and 25%, with differences under 50% off and 85% right in sign). Trends between faces are barely tested. No measured case had a halogen, a precursor or a large ligand, or was on Mo or a compound.", "A random 75 early fragments were searched again, about three times as hard and from another seed. In rev-vdW-DF2 that found a state over 0.1 eV lower (3% of a mean formation energy) in 6 of them, by at most 0.8 eV. The larger ones among them had had about 50 to 65 starts on PET-MAD, where later ones have 112."], "formation_energy_eV": {"reaction": "CH4(g) + NH3(g) → CNH* + 3 H2(g)", "rev-vdW-DF2": 2.01, "r²SCAN+rVV10": 2.48, "optB88-vdW": 1.92, "RPBE": 2.62, "range": "0.70 eV, 31% of their mean size (0.56 eV without RPBE)", "signs": "agree"}, "in_rev-vdW-DF2": {"bonded": "C to 4 Al and 1 Ru; N to 2 Al", "bonds_to_the_slab_Å": {"C1–Al(s)": [1.99, 1.99, 2.46, 2.46], "C1–Ru(s)": [2.28], "N2–Al(s)": [2.0, 2.0]}, "own_bonds_Å": {"C1–N2": 1.48, "N2–H3": 1.03}, "bader_charge_e": -2.42, "bader_charges_e": {"C1": -1.25, "N2": -1.51, "H3": 0.34}, "work_function_eV": {"clean": 3.36, "with_it": 3.5}, "d_band_centre_of_the_bonded_atoms_when_clean_eV": -1.24, "largest_move_of_a_slab_atom_Å": 0.17, "wavenumbers_cm-1": "288 341 376 462 477 803 920 1129 3306", "poses_and_their_eV_above_it_on_the_structures_mesh": [["C to 4 Al and 1 Ru; N to 2 Al", 0.0], ["C to 4 Al and 1 Ru; N to 1 Al", 0.17]], "structure_Å": "C1 0.00 0.00 0.90; N2 1.13 -0.75 1.48; H3 1.15 -0.77 2.50; Ru(s) 0.30 -0.20 -1.35; Al(s) -1.74 -0.60 0.15; Al(s) 0.80 -2.20 0.13; Al(s) -0.11 1.84 0.15; Al(s) 2.34 0.11 0.13"}, "run_times": ["a search for a fragment's poses with the learned potential PET-MAD (87 atoms): 173 s on 16 vCPUs (AMD EPYC).", "relaxations with a learned potential, and not DFT (87 atoms): 13 s on one shared H100.", "rev-vdW-DF2 relaxation of a slab, 3 runs (84 to 87 atoms): 28 to 97 s each on 16 vCPUs (AMD EPYC).", "rev-vdW-DF2 single point on a slab, with a search for lower electronic states, 3 runs (84 to 87 atoms): 19 to 271 s each on 16 vCPUs (AMD EPYC).", "r²SCAN+rVV10 single point on a slab, with a search for lower electronic states, 2 runs (84 to 87 atoms): 89 to 182 s each on 16 vCPUs (AMD EPYC).", "optB88-vdW single point on a slab, with a search for lower electronic states, 2 runs (84 to 87 atoms): 42 to 55 s each on 16 vCPUs (AMD EPYC).", "RPBE single point on a slab, with a search for lower electronic states, 2 runs (84 to 87 atoms): 21 to 56 s each on 16 vCPUs (AMD EPYC).", "rev-vdW-DF2 force constants of an adsorbate by finite differences in the DFT code (87 atoms): 198 s on 16 vCPUs (AMD EPYC)."]}